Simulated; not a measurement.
{"formula": "Tm3Cu4Sn4", "space_group": "Immm", "property": "Mössbauer parameters", "of": {"nucleus": "119Sn"}, "method": {"name": "r²SCAN", "program": "our DFT code", "known_error": "In our tests its isomer shifts missed 27 measured ones by 0.12 mm/s on average, and its splittings were typically a quarter off, and too large for tin(II)."}, "notes": ["The parameters are for atoms at rest. Velocities are for the γ ray of 23.87 keV. The splitting has the sign of eQVzz, for the excited level's tabulated quadrupole moment Q of −132 mb (Stone, IAEA, INDC(NDS)-0833, 2021). A site's number counts its element's sites in the structure's order.", "The isomer shift is against CaSnO₃ or SnO₂, from the density at the nucleus by a straight line that is fitted to the measured shifts of 27 sites. How well it ranks similar crystals hasn't been tested. Any hyperfine field from the 4f moments of Tm is left out.", "Spin–orbit coupling is left out, which can move the gradients at and beside Sn. In our tests it moved some heavy elements' by next to nothing, and Bi's in Bi₂Se₃ by over half.", "The remaining notes are on the crystal's structure and ground state.", "Tm is calculated as trivalent, with its 4f electrons held in the core, so their moment and levels are left out. Its PAW file is pslibrary's, regenerated with an added f projector that was set by agreement with VASP.", "r²SCAN puts grey tin, the reference for Sn, about 0.1 eV per atom too far below white tin, the metal (against the real difference in Mehl et al., arXiv:2010.07168). So a metal's formation energy can be about 0.1 eV too high for each Sn atom, as our fit to measured intermetallics also finds, with a wide scatter. That changes its energy above the hull only where elemental Sn is a competing phase.", "The ground state's values with spin–orbit coupling are our DFT code's without it, plus the changes that VASP finds in r²SCAN, since our DFT code can't add it with our PAW files that hold 4f electrons in the core."], "values": {"sites": {"Sn1": {"isomer_shift_mm_per_s": 1.74, "quadrupole_splitting_mm_per_s": -0.92, "Vzz_1e21_V_per_m2": 10.8, "asymmetry": 0.38, "Vzz_axis": "along b (towards a neighbouring Sn)"}, "Sn2": {"isomer_shift_mm_per_s": 1.56, "quadrupole_splitting_mm_per_s": -0.94, "Vzz_1e21_V_per_m2": 10.8, "asymmetry": 0.55, "Vzz_axis": "along b"}}, "mean_isomer_shift_mm_per_s": 1.65}, "structure": {"cell": {"a": 4.398, "b": 6.887, "c": 14.49}, "sites": [["Tm", "2a", 0, 0, 0], ["Tm", "4j", 0.5, 0, 0.3687], ["Cu", "8l", 0, 0.3112, 0.3284], ["Sn", "4h", 0, 0.2035, 0.5], ["Sn", "4i", 0, 0, 0.216]], "relaxed_in": "r²SCAN", "starting_structure": "a calculated one from the Materials Project"}, "ground_state": {"method": "r²SCAN", "program": "our DFT code", "energy_above_hull_meV_per_atom": 27, "magnetic_order_without_4f_moments": "none"}, "notes_on_the_results": {"notes": ["By Löwdin's projections, Sn1's valence shell holds 1.33 s and 3.22 p electrons, of which the p orbital along the axis of Vzz holds 0.93 electrons, and the two across it 1.15 each on average; Sn2's valence shell holds 1.39 s and 3.46 p electrons, of which the p orbital along the axis of Vzz holds 1.09 electrons, and the two across it 1.19 each on average. These counts move charge from anions to cations, so they compare only between sites with like neighbours, and to about 0.03 electron. In our tests such counts followed large changes of a gradient, but not always those of about 10%. In a few test crystals an s electron was worth about +3.6 mm/s of shift, and a p electron −0.4."]}, "run_times": {"this_property": ["Our DFT code, r²SCAN single point with electric field gradients (11 atoms, 960 k-points): 25 s on 16 vCPUs (AMD EPYC).", "Our DFT code, r²SCAN single point with electric field gradients (11 atoms, 432 k-points): 31 s on 4 vCPUs (AMD EPYC).", "Our DFT code, r²SCAN single point (11 atoms, 432 k-points): 54 s on 4 vCPUs (AMD EPYC).", "Together these used 12 vCPU-minutes."]}}